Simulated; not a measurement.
{"formula": "K3Na2IrO6", "space_group": "C2/m", "property": "plasma frequency and Fermi velocity", "method": {"name": "r²SCAN", "program": "The DFT code and BoltzTraP2 26.3.1", "known_error": "In our tests on 28 metals, its plasma frequencies missed the measured ones by 13% in the median and were mostly too high, most of all in the magnets Fe and FeSn, at 1.7 and 2.6 times the measured."}, "notes": ["BoltzTraP2 interpolated the bands from 880 irreducible k-points. The sums over the Fermi surface are at 300 K, without spin–orbit coupling. The plasma frequency is Drude's, unscreened. All electrons are taken to have one mean free path λ, which isn't calculated. Correlations that make electrons heavier are left out.", "These are the figures of the magnetic order that is given, and can change much with that order.", "The remaining notes are on the crystal's structure and ground state.", "Without a U, r²SCAN can turn an insulating oxide or halide with moments into a metal.", "The magnetic orders were compared without spin–orbit coupling, which is strong on Ir, and can change which is lowest.", "r²SCAN can give a metal moments that are too large, or that the real one lacks, and can choose the wrong order."], "caution": "The crystal's structure or ground state is in some doubt; see the notes after the results.", "values": {"plasma_frequency_eV": 0.92, "rms_fermi_velocity_1e5_m_per_s": 0.91, "resistivity_times_mean_free_path_1e-16_ohm_m2": 55.8, "lowest_plasma_frequency_eV": 0.85, "highest_plasma_frequency_eV": 1.01, "resistivity_times_mean_free_path_along_best_axis_1e-16_ohm_m2": 47.4, "resistivity_times_mean_free_path_along_worst_axis_1e-16_ohm_m2": 67.3, "spin_polarisation_of_current_percent": 100}, "structure": {"cell": {"a": 5.835, "b": 10.045, "c": 6.154, "beta": 108.27}, "sites": [["K", "2a", 0, 0, 0], ["K", "4g", 0, 0.3222, 0], ["Na", "4h", 0, 0.1654, 0.5], ["Ir", "2d", 0, 0.5, 0.5], ["O", "4i", 0.295, 0, 0.6914], ["O", "8j", 0.1989, 0.364, 0.6855]], "relaxed_in": "r²SCAN", "starting_structure": "a calculated one from the Alexandria database"}, "ground_state": {"method": "r²SCAN", "program": "dft", "energy_above_hull_meV_per_atom": 11, "magnetic_order": "ferromagnetic", "kind_of_order_is_decided_in_this_method": false}, "notes_on_the_results": {"notes": ["The plasma frequency is 1.01 eV at 19° from the normal to the bc plane, 0.90 at 19° from c and 0.85 along b, with a root mean square of 0.92.", "The resistivity times λ is 47.4 × 10⁻¹⁶ Ω m² along [101], 56.1 at 2° from [10−1] and 67.3 along b, with a harmonic mean of 55.8.", "The mean plasma frequency is 0.92 eV for the majority spin and 0.00 eV for the minority spin, which add in squares. In these sums the two spins have 0.57 and 0.00 states per eV and atom. With one relaxation time, the current's spin polarisation is 100%, in favour of the majority spin.", "The remaining notes are on the crystal's structure and ground state.", "The magnetic order is undecided, since the lowest states are too close to rank with confidence."]}, "run_times": {"this_property": ["r²SCAN single point with band energies, 5 runs (12 atoms, 640 k-points, spin-polarised): from 53 s (bands at 129 k-points) to 80 s (bands at 320 k-points) on 16 vCPUs (Intel Xeon), summing to 5.2 min.", "BoltzTraP2, band interpolation and Boltzmann transport, 3 runs (12 atoms, 4 bands): from 2 s (129 irreducible k-points) to 6 s (880 irreducible k-points) on 4 vCPUs (AMD EPYC), summing to 11 s.", "Together these used 84 vCPU-minutes."]}}